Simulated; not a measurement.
{"molecule": "SiF(NH2)", "what": "The cross section and rate for the ionisation of amidofluorosilicon by electrons, with its polarisability, in the gas", "formula": "H2FNSi", "ligands": {"NH2": "amido"}, "about": "Each species is calculated as one molecule in vacuum, in its lowest form found. Molecules are chosen to fill series, and some have never been made.", "series": ["The ions of MF(NH2), in the gas", "The ions of Si(NH2)X, in the gas", "The ions of SiFX, in the gas", "The ions of SiFₙ(NH2), in the gas", "The ions of SiF₂₋ₙ(NH2)ₙ, in the gas", "The ions of SiF(NH2)ₙ, in the gas"], "method": {"structure": "The lowest form found of the neutral, a singlet, from starts that the learned potential OrbMol-v2 proposed. It was relaxed in ωB97X-D3(BJ), in PySCF.", "cross_section": "The binary-encounter-Bethe (BEB) model of Kim and Rudd (Phys. Rev. A 50, 3954), a formula with no fitted constant, on the binding and kinetic energies of Hartree–Fock orbitals from PySCF 2.15.1. Those are in def2-TZVP. The level with the largest share (95%) of the orbital that ωB97X-D3(BJ)'s ion lacks is moved to ωB97M-V's vertical ionisation energy, as is any that lies above that, and the others keep Hartree–Fock's energies, which are often too deep. The rates depend strongly on those levels, so they're rougher than the peak. It's the total over all the ions that a collision gives, but leaves out excitation followed by autoionisation. Orbitals of like energies are listed together. Atoms beyond Ne have that basis uncontracted, and SBKJC core potentials, after Huo and Kim (Chem. Phys. Lett. 319, 576). Ionisation from those cores is left out.", "on_G₀W₀'s_levels": "The same sum, on ωB97X-D3(BJ)'s orbitals in that basis, with their binding energies from PySCF's G₀W₀ (density-fitted, by analytic continuation), and with no level moved. Each estimates a band of the photoelectron spectrum, without spin–orbit coupling, though beyond about 20 eV a real band often breaks up into satellites. Levels that DFT puts deeper than 40 eV only keep DFT's energies, and are marked so. A level's make-up is Löwdin's, in the free atoms' orbitals.", "dipole_and_polarisability": "ωB97M-V without its VV10 term, in PySCF, with all electrons in x2c-TZVPPall and diffuse functions. The polarisability is the electronic part alone, from the dipole in small static fields."}, "checks_against_measurements": ["On 13 measured peak cross sections of main-group molecules (etchants, CO2 and halides of Si, Ga, Ge and Sn), BEB on Hartree–Fock's levels is off by a mean of 1.54 Å² (20.6%), and it misses the limits that were set beforehand (20% in values, 50% in their differences, and 85% of those with the right sign). Its mean signed error is -9.8%, and its largest is 3.71 Å². Its differences between related molecules are 38% off, and 10 of the 11 that are clearly not zero have the right sign. On those 13, BEB on G₀W₀'s levels is off by 22.7%, and misses the limits too. On 7 more (alcohols, oxides of nitrogen and C2H2), which are too few to judge, the two are off by 12.5% and 20.6%, or 16.1% and 19.5% with a rough value for SiMe4.", "The rates, and the cross sections away from the peak, aren't checked.", "On 240 measured photoelectron bands up to 20 eV, of 50 small closed-shell molecules with no metal (matched in order), G₀W₀ is off by a mean of 0.24 eV (1.6%) and at most 1.0 eV, which passes the limit of 3% that was set beforehand. On 58 measured first bands of closed shells, many with heavy atoms, G₀W₀ is off by a mean of 0.15 eV (1.3%) and at most 0.5 eV, which passes the limit of 3% that was set beforehand. Radicals' aren't checked.", "On 16 measured polarisabilities (of hydrides, halides, three metallocenes and OsO4), ωB97M-V is off by a mean of 0.31 Å³ (3.6%), which passes the limit of 6% that was set beforehand, as do its trends. It had no case like this one, so this counts as unchecked."], "vertical_ionisation_energy_eV": {"ωB97M-V": 9.8, "PBE0-D3(BJ)": 9.65, "r²SCAN-D4": 9.49, "B2GP-PLYP-D3(BJ)": 9.69, "CCSD(T)": 9.82}, "Hartree–Fock_orbitals_[binding_eV,kinetic_eV,electrons]": [[9.7, 20.7, 2, "moved to the ionisation energy"], [12.0, 38.4, 2], [16.7, 64.5, 2], [17.5, 78.5, 2], [17.9, 61.2, 2], [18.7, 41.6, 2], [20.3, 59.1, 2], [31.4, 49.2, 2], [42.7, 102.6, 2], [423.4, 601.8, 2], [714.9, 1013.4, 2]], "BEB_cross_section_Å²": {"10 eV": 0.0333, "12 eV": 0.394, "15 eV": 1.11, "20 eV": 2.23, "30 eV": 4.16, "50 eV": 5.81, "70 eV": 6.24, "100 eV": 6.18, "200 eV": 5.06, "500 eV": 3.06, "1000 eV": 1.88}, "its_peak": {"eV": 80, "Å²": 6.28}, "BEB_rate_coefficient_for_Maxwellian_electrons_m³_per_s": {"kT = 2 eV": {"value": 1.9e-16, "with_the_methods'_highest_and_lowest_ionisation_energies": [1.9e-16, 2.3e-16]}, "kT = 3 eV": {"value": 1.4e-15, "with_the_methods'_highest_and_lowest_ionisation_energies": [1.4e-15, 1.6e-15]}, "kT = 5 eV": {"value": 8.7e-15, "with_the_methods'_highest_and_lowest_ionisation_energies": [8.6e-15, 9.4e-15]}, "kT = 10 eV": {"value": 4.3e-14, "with_the_methods'_highest_and_lowest_ionisation_energies": [4.3e-14, 4.5e-14]}}, "on_G₀W₀'s_levels": {"G₀W₀_levels_[binding_eV,kinetic_eV,electrons,make-up]": [[9.8, 25.3, 2, "48% Si 3s, 30% Si 3p"], [11.2, 40.4, 2, "86% N 2p"], [15.0, 76.6, 2, "80% F 2p"], [15.5, 77.0, 2, "91% F 2p"], [16.2, 63.6, 2, "56% F 2p, 30% N 2p"], [17.6, 36.1, 2, "64% N 2p, 28% H 1s"], [18.4, 49.7, 2, "41% F 2p, 30% N 2p"], [27.5, 50.1, 2, "62% N 2s, 25% H 1s"], [36.5, 102.7, 2, "87% F 2s"], [392.1, 601.3, 2, "100% N 1s", "DFT's"], [673.1, 1012.9, 2, "100% F 1s", "DFT's"]], "BEB_cross_section_Å²": {"10 eV": 0.0256, "12 eV": 0.417, "15 eV": 1.12, "20 eV": 2.5, "30 eV": 4.62, "50 eV": 6.43, "70 eV": 6.89, "100 eV": 6.81, "200 eV": 5.56, "500 eV": 3.36, "1000 eV": 2.06}, "its_peak": {"eV": 79, "Å²": 6.93}, "BEB_rate_coefficient_for_Maxwellian_electrons_m³_per_s": {"kT = 2 eV": 2e-16, "kT = 3 eV": 1.5e-15, "kT = 5 eV": 9.4e-15, "kT = 10 eV": 4.7e-14}, "agreement": "Its first level, at 9.83 eV, is within 1% of ωB97M-V's vertical ionisation energy. Its peak is 10% above that on Hartree–Fock's levels, and its rate at kT = 3 eV is 5% above theirs."}, "in_ωB97M-V": {"dipole_moment_D": 2.31, "mean_polarisability_Å³": 5.97}, "atoms_in_ωB97X-D3(BJ)_Å": "Si 0.000 0.000 0.000; F -1.006 -0.784 -1.010; N -1.127 0.407 1.210; H -2.109 0.168 1.187; H -0.868 0.924 2.037", "run_times": ["ωB97X-D3(BJ) relaxations of a neutral species, with its vibrations, and its single points in four functionals and with spin–orbit coupling, and its ions at that structure, its Hartree–Fock orbitals and its dipole in small fields, in PySCF (5 atoms): 117 s on 4 vCPUs (AMD EPYC).", "ωB97X-D3(BJ) single points of a neutral and its cation, with the neutral's Hartree–Fock orbitals and G0W0 levels, in PySCF (5 atoms): 12 s on 4 vCPUs (AMD EPYC)."]}